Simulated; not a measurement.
{"formula": "C3H10Cl2N2", "space_group": "P2_1/c", "property": "band gap", "method": {"name": "HSE06, without phonons or spin–orbit coupling, but for the values that name the coupling", "program": "dft", "known_error": "In our tests on crystals of molecules or rare-gas atoms, HSE06's gap was 2 to 4.6 eV narrower than our G₀W₀'s and 3.8 narrower than one measured band gap, though 0.3 above one edge of absorption."}, "notes": ["HSE06's band edges were sought on its k-mesh, at points where the ground state's bands lie at or near their edges, and where its own levels pointed to a narrower gap. So a place that symmetry doesn't fix is usually taken from those bands, and is only rough.", "Coordinates of k are in the reciprocal axes of the conventional cell."], "values": {"band_gap_eV": 6.44, "gap_type": "indirect, but nearly direct", "valence_top_at": "zone-boundary point k = (0.5, 0, 0)", "conduction_bottom_at": "near k = (0.45, 0, −0.24)", "least_direct_gap_eV": 6.46, "least_direct_gap_at": "zone-boundary point k = (0.5, 0, 0)", "band_gap_with_spin_orbit_eV": 6.43}, "structure": {"cell": {"a": 6.996, "b": 10.44, "c": 10.989, "beta": 128.15}, "sites": [["C", "4e", 0.0853, 0.2414, 0.189], ["C", "4e", 0.1906, 0.0904, 0.3978], ["C", "4e", 0.2839, 0.1788, 0.9524], ["H", "4e", 0.0598, 0.1559, 0.1235], ["H", "4e", 0.0865, 0.7278, 0.8393], ["H", "4e", 0.1054, 0.1563, 0.9194], ["H", "4e", 0.1678, 0.1813, 0.6693], ["H", "4e", 0.2081, 0.0115, 0.3404], ["H", "4e", 0.315, 0.0814, 0.5234], ["H", "4e", 0.3537, 0.0984, 0.9274], ["H", "4e", 0.4123, 0.2062, 0.0735], ["H", "4e", 0.4438, 0.7387, 0.618], ["H", "4e", 0.4726, 0.1091, 0.3319], ["N", "4e", 0.2599, 0.2897, 0.8579], ["N", "4e", 0.5008, 0.1802, 0.4065], ["Cl", "4e", 0.1126, 0.5954, 0.1688], ["Cl", "4e", 0.3488, 0.5677, 0.6849]], "relaxed_in": "r²SCAN+rVV10", "starting_structure": "a measured one from the Crystallography Open Database"}, "ground_state": {"method": "r²SCAN+rVV10", "program": "dft", "energy_above_hull_meV_per_atom": 298, "band_gap_eV": 5.32, "magnetic_order": "none"}, "notes_on_the_results": {"notes": ["At their nearest, the two edges' k-points lie 0.21 Å⁻¹ apart.", "The gap with spin–orbit coupling is HSE06's, less the 0.01 eV that the coupling takes from the gap in r²SCAN on this structure."]}, "run_times": {"this_property": ["HSE06 single point with band energies (68 atoms, 12 k-points, bands at 7 k-points): 67 s on 16 vCPUs (Intel Xeon).", "r²SCAN single point, 2 runs (68 atoms): 9 s (16 k-points) and 22 s (72 k-points) on 16 vCPUs (Intel Xeon).", "r²SCAN single point with band energies, 2 runs (68 atoms, 16 k-points): 14 s (bands at 26 k-points) and 35 s (bands at 70 k-points) on 16 vCPUs (Intel Xeon).", "r²SCAN+SOC single point with band energies (68 atoms, 16 k-points, with a search for the band edges over many further k-points): 36 s on 16 vCPUs (Intel Xeon).", "Together these used 49 vCPU-minutes.", "Of these, the runs added for a study of the band edges with spin–orbit coupling (methods run: r²SCAN, r²SCAN+SOC) used 31 vCPU-minutes.", "A calculation may also rest on runs that weren't added for it."]}}